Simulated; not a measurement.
{"material": "amorphous SiO₂/largely crystalline HfO₂ with an oxide layer of 75% Sn and 25% Ge", "family": "dipole layers between amorphous silica and largely crystalline hafnia", "design": {"dopant": "Sn", "codopant": "Ge", "share": 25}, "added_cations_1e14_per_cm2": {"Ge": 1.81, "Sn": 5.44}, "method": "Learned potentials made this structure. NEP89 quenched the two films, and PET-MAD relaxed them, and then, with every mass set to 25 u, melted the middle of the stack at 5000 K, held it at 3200 K for 4.5 ps, cooled it to 1400 K in 9 ps and then to 100 K, and relaxed it. r²SCAN at 500 eV (PAW, Γ point, dipole correction) then relaxed it for up to 12 steps, towards 0.12 eV/Å. Atoms tagged 0 stayed where the potentials put them, and those tagged 2 moved as one body. The undoped stacks' and crystalline oxides' values were calculated beforehand in the DFT code, with the same PAW files. A threshold shift is the vacuum step of a blank, which is the same stack with a layer of HfO₂, less this stack's.", "check_against_measurements": "This method missed its check: for six elements, differences between mean shifts were 0.32 V off, where 0.25 was allowed and predicting no change gives 0.44. That supports a large change's direction, and not its size. The other quantities are unchecked. No measured shift was compared for Ge. No measured shift was compared for Sn.", "limits": "There is no silicon channel, gate metal or fixed charge, and the layer was put at the interface by hand. The potentials have no explicit long-range electrostatics. PET-MAD's energies favour large dipoles more than r²SCAN's do, so it probably exaggerates differences between layers. The slab's free faces can set its gap. The melt's height is fixed by an assumed volume for each oxide, which the added thickness mostly repeats.", "note": "This is one small glass. Its step scatters from glass to glass by 0.6 to 1.2 V, depending on the layer, so only the mean of many is a prediction. A state's shares are as the DFT code divides it among the atoms, and another division would give other shares.", "zero_of_the_shifts": "The blank only adds HfO₂ to HfO₂, which should shift nothing, yet its vacuum step lies 0.26 ± 0.05 V from that of the stack with no layer, for an unknown cause. So the zero of these shifts is unsure by about that much, and those from the blank were mostly more negative than the measured ones.", "threshold_shift_of_all_cells_V": {"mean": 0.03, "standard_error": 0.074, "cells": 123, "mean_from_the_stack_with_no_layer": 0.295}, "r2SCAN": {"vacuum_step_hafnia_less_silica_eV": -0.149, "slab_gap_eV": 1.412, "highest_filled_state_shares": {"O": 0.95, "Si": 0.0, "Hf": 0.05, "Sn": 0.0, "Ge": 0.0}, "lowest_empty_state_shares": {"O": 0.53, "Si": 0.05, "Hf": 0.01, "Sn": 0.4, "Ge": 0.01}, "threshold_shift_V": -1.435, "largest_force_left_eV_per_angstrom": 2.32, "dopants": {"Ge": {"effective_coordination_number": 3.6, "oxygen_bond_angstrom": 1.74, "share_of_its_oxygens_on_Si": 0.43, "share_of_its_oxygens_on_Hf": 0.14}, "Sn": {"effective_coordination_number": 4.37, "oxygen_bond_angstrom": 1.985, "share_of_its_oxygens_on_Si": 0.61, "share_of_its_oxygens_on_Hf": 0.17}}, "Si_O_Si_bridges": 40, "oxygens_on_one_Si": 16, "O_O_bonds": 0}, "structure_from_the_learned_potentials": {"cell_angstrom": [10.5, 10.5, 29.0], "elements": "O O Si O O O O Si O O O Si O O O Si O Si Si O O O O O O O Si O Si Si O O O Si O O Si O Si O Si O O O O Si O O Si O Si O O O O Si O O Si O O Si Si O O Si Si O Si Si O O O Hf O Hf O Hf Hf Hf Hf Hf O O O O O Hf O O O O O O O Hf O Hf O Hf O Hf O O Hf O Hf O Hf O O O Hf O O O O Hf O O O O O Hf O Hf Hf O O O Hf O Hf O O O O Hf O Hf O O O O O O O O O Sn O O O O O O Ge O Sn O O Sn Ge O Sn Sn O Sn", "tags": "011101100111100111110100110110010101000001100110000011000111101100001101111222121222221211121211222122211122121111222122121211211211111122222121111111111111111111111111", "positions_angstrom": [[8.967, 6.445, 8.117], [0.395, 8.989, 13.617], [1.653, 4.113, 11.7], [5.08, 6.644, 9.781], [9.405, 0.626, 8.003], [8.051, 4.26, 12.588], [9.248, 4.978, 10.267], [9.169, 3.607, 6.248], [5.308, 5.463, 5.289], [4.672, 4.98, 12.287], [10.432, 5.324, 15.911], [0.499, 6.782, 15.422], [2.906, 9.622, 9.738], [7.286, 8.563, 7.88], [1.901, 3.538, 7.53], [1.488, 10.211, 13.627], [8.71, 10.451, 10.626], [2.044, 4.361, 8.892], [9.696, 10.297, 9.346], [0.654, 0.221, 9.82], [4.008, 9.13, 7.369], [3.623, 4.713, 9.031], [6.119, 5.39, 7.722], [0.86, 5.498, 8.79], [4.288, 0.514, 11.554], [7.539, 1.363, 12.782], [3.455, 10.267, 8.365], [8.943, 2.476, 10.824], [1.652, 9.882, 10.746], [6.698, 5.622, 6.17], [3.082, 10.198, 5.208], [1.245, 8.383, 11.187], [2.336, 0.606, 7.541], [9.356, 8.725, 14.071], [7.866, 4.524, 5.823], [9.02, 3.831, 18.378], [9.377, 0.523, 6.376], [7.292, 7.122, 5.814], [1.704, 3.716, 5.927], [3.676, 7.601, 5.074], [1.979, 0.696, 5.946], [1.664, 0.302, 12.12], [6.636, 6.754, 12.264], [3.804, 6.419, 7.254], [4.608, 0.813, 8.888], [4.352, 3.41, 12.338], [6.642, 1.302, 10.269], [8.884, 2.026, 5.924], [8.414, 7.812, 8.791], [9.402, 3.874, 7.833], [4.685, 5.792, 8.445], [0.396, 0.261, 5.798], [1.692, 3.483, 10.199], [2.743, 3.281, 12.598], [2.661, 4.949, 5.364], [9.754, 5.168, 8.738], [0.123, 4.007, 5.566], [0.147, 3.912, 12.267], [7.933, 1.266, 11.228], [4.713, 2.849, 10.86], [7.807, 7.712, 10.264], [7.172, 8.71, 6.246], [9.183, 3.92, 11.499], [5.221, 2.832, 13.615], [8.358, 9.813, 5.878], [4.127, 9.036, 5.753], [3.829, 6.07, 5.671], [2.122, 2.226, 5.37], [7.361, 8.114, 11.756], [5.049, 1.319, 10.38], [5.762, 9.239, 5.58], [9.724, 8.748, 8.888], [3.871, 2.668, 16.222], [7.251, 2.675, 17.919], [2.148, 4.266, 18.267], [3.868, 9.333, 22.391], [0.367, 5.451, 23.871], [2.115, 1.496, 23.495], [3.905, 8.153, 18.78], [7.364, 4.089, 22.401], [5.652, 5.537, 19.764], [2.117, 6.748, 23.499], [9.106, 5.499, 21.92], [7.368, 7.896, 23.926], [9.104, 0.248, 21.908], [0.366, 7.894, 23.922], [7.384, 6.794, 19.881], [0.366, 4.085, 22.397], [6.715, 2.017, 15.668], [5.437, 6.895, 18.252], [7.431, 1.588, 19.66], [5.619, 8.218, 22.111], [3.95, 1.546, 19.999], [2.115, 5.498, 21.916], [0.31, 6.727, 19.858], [0.512, 8.19, 18.498], [7.364, 2.644, 23.924], [7.366, 9.334, 22.392], [9.113, 2.972, 22.108], [9.026, 5.445, 19.739], [9.115, 8.218, 22.108], [0.365, 9.334, 22.393], [7.361, 0.202, 23.866], [0.382, 4.28, 20.262], [7.252, 8.1, 18.329], [0.383, 9.531, 20.245], [9.112, 1.498, 23.494], [5.614, 2.972, 22.11], [2.126, 0.407, 19.772], [5.618, 5.5, 21.918], [3.883, 9.554, 20.295], [1.079, 0.724, 14.778], [0.518, 3.037, 18.55], [5.606, 9.399, 18.335], [3.868, 0.199, 23.864], [2.118, 2.969, 22.105], [0.366, 2.642, 23.917], [9.042, 0.229, 19.656], [5.613, 0.249, 21.906], [3.867, 7.893, 23.922], [7.342, 4.352, 20.351], [2.116, 8.219, 22.107], [9.011, 6.532, 17.975], [5.618, 6.748, 23.504], [3.884, 6.796, 20.251], [3.908, 2.906, 18.41], [5.614, 1.494, 23.494], [2.302, 6.988, 18.276], [3.894, 4.264, 20.174], [0.358, 0.201, 23.864], [5.654, 0.397, 19.718], [0.187, 1.484, 19.782], [2.157, 5.641, 19.774], [7.356, 9.584, 20.254], [2.026, 5.676, 11.634], [5.513, 1.576, 18.027], [7.363, 5.452, 23.882], [9.115, 6.749, 23.504], [3.863, 2.641, 23.924], [3.866, 4.085, 22.398], [2.113, 0.246, 21.912], [5.752, 4.096, 18.262], [3.866, 5.451, 23.873], [4.068, 7.69, 12.26], [9.507, 7.186, 14.666], [0.348, 2.476, 16.63], [7.263, 7.608, 16.374], [2.184, 1.776, 18.326], [7.527, 4.373, 15.608], [7.587, 2.991, 14.062], [4.784, 0.222, 14.642], [1.683, 6.542, 14.358], [6.276, 9.295, 11.894], [9.137, 9.153, 18.36], [2.174, 9.472, 18.368], [0.631, 7.96, 16.462], [4.99, 1.86, 15.222], [8.571, 8.498, 12.713], [8.372, 6.019, 16.145], [8.742, 1.141, 17.552], [2.811, 9.207, 13.712], [2.078, 7.379, 12.639], [5.104, 6.44, 11.526], [8.874, 9.865, 15.066], [0.909, 3.497, 14.956], [4.669, 9.721, 12.949], [9.466, 2.465, 14.519], [9.76, 0.97, 15.834]]}, "structure_after_r2SCAN": {"cell_angstrom": [10.5, 10.5, 29.0], "elements": "O O Si O O O O Si O O O Si O O O Si O Si Si O O O O O O O Si O Si Si O O O Si O O Si O Si O Si O O O O Si O O Si O Si O O O O Si O O Si O O Si Si O O Si Si O Si Si O O O Hf O Hf O Hf Hf Hf Hf Hf O O O O O Hf O O O O O O O Hf O Hf O Hf O Hf O O Hf O Hf O Hf O O O Hf O O O O Hf O O O O O Hf O Hf Hf O O O Hf O Hf O O O O Hf O Hf O O O O O O O O O Sn O O O O O O Ge O Sn O O Sn Ge O Sn Sn O Sn", "tags": "011101100111100111110100110110010101000001100110000011000111101100001101111222121222221211121211222122211122121111222122121211211211111122222121111111111111111111111111", "positions_angstrom": [[8.967, 6.445, 8.117], [0.625, 8.913, 13.645], [1.707, 4.061, 11.725], [5.138, 6.563, 9.815], [9.405, 0.626, 8.003], [8.08, 4.067, 12.464], [9.395, 4.871, 10.303], [9.169, 3.607, 6.248], [5.308, 5.463, 5.289], [4.676, 4.843, 12.336], [11.032, 4.647, 15.232], [0.892, 6.278, 15.167], [2.922, 9.518, 9.676], [7.286, 8.563, 7.88], [1.901, 3.538, 7.53], [1.667, 10.16, 13.415], [8.625, 10.359, 10.514], [2.038, 4.352, 8.904], [9.684, 10.25, 9.296], [0.638, 0.144, 9.78], [4.008, 9.13, 7.369], [3.615, 4.716, 9.04], [6.119, 5.39, 7.722], [0.86, 5.498, 8.79], [4.515, 0.246, 11.488], [7.478, 1.234, 12.647], [3.455, 10.267, 8.365], [9.113, 2.307, 10.805], [1.662, 9.783, 10.632], [6.698, 5.622, 6.17], [3.082, 10.198, 5.208], [1.259, 8.299, 11.142], [2.336, 0.606, 7.541], [9.633, 8.38, 14.054], [7.866, 4.524, 5.823], [9.211, 3.121, 18.248], [9.377, 0.523, 6.376], [7.292, 7.122, 5.814], [1.704, 3.716, 5.927], [3.676, 7.601, 5.074], [1.979, 0.696, 5.946], [1.783, 0.263, 11.933], [6.782, 6.52, 12.266], [3.804, 6.419, 7.254], [4.608, 0.813, 8.888], [4.334, 3.279, 12.52], [6.648, 1.494, 10.188], [8.884, 2.026, 5.924], [8.414, 7.812, 8.791], [9.402, 3.874, 7.833], [4.685, 5.792, 8.445], [0.396, 0.261, 5.798], [1.725, 3.437, 10.233], [2.659, 3.268, 12.877], [2.661, 4.949, 5.364], [9.754, 5.168, 8.738], [0.123, 4.007, 5.566], [0.231, 3.703, 12.392], [7.937, 1.208, 11.116], [4.496, 2.676, 11.03], [7.892, 7.571, 10.267], [7.172, 8.71, 6.246], [9.267, 3.761, 11.466], [5.246, 2.622, 13.705], [8.358, 9.813, 5.878], [4.127, 9.036, 5.753], [3.829, 6.07, 5.671], [2.122, 2.226, 5.37], [7.562, 7.874, 11.803], [5.071, 1.271, 10.389], [5.762, 9.239, 5.58], [9.745, 8.712, 8.835], [3.978, 2.033, 16.214], [7.404, 2.102, 18.558], [2.252, 3.379, 18.213], [3.995, 8.344, 22.307], [0.493, 4.463, 23.787], [2.242, 0.507, 23.41], [3.961, 7.304, 18.682], [7.49, 3.1, 22.317], [5.745, 4.744, 19.701], [2.243, 5.76, 23.415], [9.233, 4.51, 21.835], [7.495, 6.908, 23.842], [9.23, -0.741, 21.824], [0.492, 6.905, 23.838], [7.6, 5.861, 19.631], [0.492, 3.097, 22.312], [7.011, 1.71, 15.563], [5.576, 6.14, 18.178], [7.563, 0.642, 19.898], [5.745, 7.229, 22.026], [4.011, 0.652, 19.913], [2.242, 4.509, 21.832], [0.433, 5.871, 19.864], [0.599, 7.305, 18.433], [7.49, 1.655, 23.839], [7.492, 8.346, 22.307], [9.239, 1.983, 22.023], [9.253, 4.649, 19.661], [9.242, 7.23, 22.023], [0.491, 8.345, 22.308], [7.487, -0.787, 23.781], [0.513, 3.361, 20.142], [7.269, 7.43, 18.356], [0.508, 8.614, 20.143], [9.238, 0.509, 23.409], [5.741, 1.983, 22.026], [2.224, -0.494, 19.703], [5.744, 4.512, 21.833], [3.989, 8.648, 20.199], [1.239, 0.821, 14.406], [0.645, 2.142, 18.48], [5.639, 8.644, 18.209], [3.994, -0.79, 23.78], [2.244, 1.98, 22.02], [0.493, 1.653, 23.832], [9.221, -0.684, 19.688], [5.74, -0.74, 21.822], [3.993, 6.904, 23.837], [7.469, 3.371, 20.207], [2.243, 7.23, 22.023], [9.554, 5.708, 17.729], [5.744, 5.759, 23.42], [4.007, 5.906, 20.14], [3.987, 2.062, 18.409], [5.74, 0.506, 23.41], [2.375, 6.099, 18.239], [4.002, 3.375, 20.092], [0.484, -0.788, 23.78], [5.724, -0.475, 19.699], [0.334, 0.605, 19.763], [2.28, 4.739, 19.732], [7.437, 8.62, 20.107], [2.033, 5.605, 11.547], [5.743, 0.854, 18.069], [7.489, 4.463, 23.797], [9.241, 5.76, 23.419], [3.989, 1.652, 23.839], [3.993, 3.096, 22.314], [2.24, -0.743, 21.827], [5.785, 3.372, 18.203], [3.992, 4.462, 23.789], [4.247, 7.574, 12.202], [9.87, 6.791, 14.53], [0.459, 2.034, 16.356], [7.513, 7.222, 16.334], [2.258, 0.878, 18.188], [7.591, 4.353, 15.175], [7.481, 2.826, 13.91], [5.24, -0.212, 14.675], [2.141, 6.409, 14.164], [6.588, 9.117, 12.015], [9.25, 8.348, 18.291], [2.282, 8.604, 18.274], [0.906, 7.25, 16.381], [5.292, 1.376, 15.398], [8.874, 8.127, 12.68], [8.578, 5.677, 16.01], [8.991, 0.565, 17.716], [3.007, 9.238, 13.559], [2.269, 7.342, 12.502], [5.244, 6.26, 11.538], [9.053, 9.496, 15.039], [0.66, 2.869, 14.562], [4.934, 9.533, 12.918], [9.37, 2.065, 14.323], [9.5, 0.719, 15.866]]}, "run_times": ["melt and quench of 2 cells with the learned potential PET-MAD, 64 runs (168 atoms): 3,478 to 8,667 s each on 4 vCPUs (AMD EPYC).", "r²SCAN relaxation, 128 runs (168 atoms): 98 to 833 s each on 16 vCPUs (AMD EPYC, Intel Xeon).", "HSE06 single point, 4 runs (168 atoms): 520 to 907 s each on 16 vCPUs (AMD EPYC, Intel Xeon)."]}